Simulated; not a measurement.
{"series": "CH3CH2NHCH3* → CH3NHCH2CH2* + H*, on the clean faces of conductors", "what_changes": "the face", "about": "These values are gathered from the members' own records, and the series may have further members that aren't given here. A pair of members is compared in the methods that have both. The methods disagree on it if two put it in opposite orders, each by more than any stated margin, and it's otherwise too close to tell if one is within that margin. Signs are counted likewise. A percentage is null where the mean size is within the margin. Agreement between methods doesn't show that they're right.", "quantities": [{"quantity": "the reaction's energy, in eV", "methods_and_checks": ["Plane-wave PAW DFT. rev-vdW-DF2 made the structures and vibrations, from starts that learned potentials proposed, and r²SCAN+rVV10, optB88-vdW and RPBE are single points on those structures. optB88-vdW is close kin to rev-vdW-DF2, so their agreement shows little, and RPBE has no dispersion, so it binds large fragments too weakly. A star marks what is adsorbed. Each fragment is alone in its cell on a clean face, where a film that grows is crowded and rough. Energies are electronic, with no zero-point energy unless they say so. Against 9 binding energies of H, O and small molecules on Ru, Rh and Ir, derived from measurements, the mean absolute error was 0.33 eV (29% of the mean size) in rev-vdW-DF2, 0.49 (43%) in r²SCAN+rVV10, 0.33 (29%) in optB88-vdW and 0.29 (25%) in RPBE. In rev-vdW-DF2, all of them were too strong. RPBE's error is mostly that of NH₃ and two alkanes, which it binds too weakly or not at all. In rev-vdW-DF2, 7 differences between them of over 0.2 eV (0.61 on average) were 25% off, and 100% had the right sign. So rev-vdW-DF2 missed our pass mark (0.2 eV and 25%, with differences under 50% off and 85% right in sign). Trends between faces are barely tested. No measured case had a halogen, a precursor or a large ligand, or was on Mo or a compound."], "members": [{"member": "Ni(111)", "rev-vdW-DF2": 0.06, "r²SCAN+rVV10": 0.03, "optB88-vdW": 0.13, "RPBE": 0.34}, {"member": "NiSi(111)", "rev-vdW-DF2": -0.48, "r²SCAN+rVV10": -0.64, "optB88-vdW": -0.49, "RPBE": -0.27}], "agreement": {"margin": 0.05, "all methods but RPBE": {"on_each_member's_sign": {"agree": 1, "disagree": 0, "too_close_to_tell": 1}, "on_each_pair's_order": {"agree": 1, "disagree": 0}}, "all methods": {"on_each_member's_sign": {"agree": 1, "disagree": 0, "too_close_to_tell": 1}, "on_each_pair's_order": {"agree": 1, "disagree": 0}}, "r²SCAN+rVV10 against rev-vdW-DF2": {"on_each_member's_sign": {"agree": 1, "disagree": 0, "too_close_to_tell": 1}, "on_each_pair's_order": {"agree": 1, "disagree": 0}, "mean_difference": -0.095, "mean_absolute_difference_as_percent_of_the_mean_size": 35.2, "mean_absolute_difference_in_changes_between_members_as_percent_of_their_mean_size": 24.1}, "optB88-vdW against rev-vdW-DF2": {"on_each_member's_sign": {"agree": 2, "disagree": 0}, "on_each_pair's_order": {"agree": 1, "disagree": 0}, "mean_difference": 0.03, "mean_absolute_difference_as_percent_of_the_mean_size": 14.8, "mean_absolute_difference_in_changes_between_members_as_percent_of_their_mean_size": 14.8}, "RPBE against rev-vdW-DF2": {"on_each_member's_sign": {"agree": 2, "disagree": 0}, "on_each_pair's_order": {"agree": 1, "disagree": 0}, "mean_difference": 0.245, "mean_absolute_difference_as_percent_of_the_mean_size": 90.7, "mean_absolute_difference_in_changes_between_members_as_percent_of_their_mean_size": 13.0}}}, {"quantity": "the barrier, as the rise from the reactants to the highest of them, the top and the products, in eV", "methods_and_checks": ["Plane-wave PAW DFT. rev-vdW-DF2 made the structures and vibrations, from starts that learned potentials proposed, and r²SCAN+rVV10, optB88-vdW and RPBE are single points on those structures. optB88-vdW is close kin to rev-vdW-DF2, so their agreement shows little, and RPBE has no dispersion, so it binds large fragments too weakly. A star marks what is adsorbed. Each fragment is alone in its cell on a clean face, where a film that grows is crowded and rough. Energies are electronic, with no zero-point energy unless they say so. Against 15 barriers of small molecules on Ru, Rh, Ir and NiAl, derived from measurements (three are those of functionals that match molecular beams, one of them RPBE), the mean absolute error was 0.41 eV (46% of the mean size) in rev-vdW-DF2, 0.50 (55%) in r²SCAN+rVV10, 0.35 (39%) in optB88-vdW and 0.16 (18%) in RPBE. On average rev-vdW-DF2 put the 7 from the gas 0.56 eV (77%) too low, the 5 splittings on the surface 0.29 eV (31%) too low and the 3 recombinations 0.28 eV (22%) too high. In rev-vdW-DF2, 29 differences between them of over 0.2 eV (0.87 on average) were 58% off, and 86% had the right sign. So rev-vdW-DF2 missed our pass mark (0.2 eV and 25%, with differences under 50% off and 85% right in sign). RPBE met it. Trends between faces are barely tested. No measured case had a halogen, a precursor or a large ligand, or was on Mo or a silicide."], "members": [{"member": "Ni(111)", "rev-vdW-DF2": 0.73, "r²SCAN+rVV10": 0.74, "optB88-vdW": 0.83, "RPBE": 1.0}, {"member": "NiSi(111)", "rev-vdW-DF2": 1.39, "r²SCAN+rVV10": 1.38, "optB88-vdW": 1.48, "RPBE": 1.62}], "agreement": {"margin": 0.05, "all methods but RPBE": {"on_each_member's_sign": {"agree": 2, "disagree": 0}, "on_each_pair's_order": {"agree": 1, "disagree": 0}}, "all methods": {"on_each_member's_sign": {"agree": 2, "disagree": 0}, "on_each_pair's_order": {"agree": 1, "disagree": 0}}, "r²SCAN+rVV10 against rev-vdW-DF2": {"on_each_member's_sign": {"agree": 2, "disagree": 0}, "on_each_pair's_order": {"agree": 1, "disagree": 0}, "mean_difference": 0.0, "mean_absolute_difference_as_percent_of_the_mean_size": 0.9, "mean_absolute_difference_in_changes_between_members_as_percent_of_their_mean_size": 3.0}, "optB88-vdW against rev-vdW-DF2": {"on_each_member's_sign": {"agree": 2, "disagree": 0}, "on_each_pair's_order": {"agree": 1, "disagree": 0}, "mean_difference": 0.095, "mean_absolute_difference_as_percent_of_the_mean_size": 9.0, "mean_absolute_difference_in_changes_between_members_as_percent_of_their_mean_size": 1.5}, "RPBE against rev-vdW-DF2": {"on_each_member's_sign": {"agree": 2, "disagree": 0}, "on_each_pair's_order": {"agree": 1, "disagree": 0}, "mean_difference": 0.25, "mean_absolute_difference_as_percent_of_the_mean_size": 23.6, "mean_absolute_difference_in_changes_between_members_as_percent_of_their_mean_size": 6.1}}}]}